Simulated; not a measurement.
{"series": "Interstitials at interface 1, in a stack of amorphous Al₂O₃ between Ru(0001) electrodes, by the element", "what_changes": "the element", "about": "These values are gathered from the members' own records, and the series may have further members that aren't given here. A pair of members is compared in the methods that have both. The methods disagree on it if two put it in opposite orders, each by more than any stated margin, and it's otherwise too close to tell if one is within that margin. Signs are counted likewise. A percentage is null where the mean size is within the margin. Agreement between methods doesn't show that they're right.", "quantities": [{"quantity": "the formation energy at the electrode's Fermi level, with atoms from their elements, in eV", "methods_and_checks": ["Plane-wave PAW DFT, with waves that fade out about a cutoff of 510 eV and end at 561, a shifted 2×2×1 k-mesh and 0.2 eV of Gaussian smearing, extrapolated to none. The meta-GGA r²SCAN relaxed all the atoms, and so did the screened hybrid HSE06 for a defect that was put over 3.5 Å into the oxide. The other values, with the meta-GGA LAK's and the GGA PBEsol's, are single points on r²SCAN's structures. Each functional's last run had a search for lower electronic states, and a free spin unless a note says otherwise. A hybrid gives the oxide the widest gap of these, and is the least suited to the metal. Against 10 measured barriers for electrons, in stacks with stoichiometric interfaces, HSE06 was 1.34 eV off on average (42% of their size), mostly too low. That failed our check, as it did no better between like cases than predicting no change. Against 8 measured barriers for electrons, in stacks with oxidised interfaces, HSE06 was 0.80 eV off on average (25% of their size), mostly too low. That failed our check, as it did no better between like cases than predicting no change. A defect's shift of the barrier had the measured sign in 9 of 9 cases in HSE06, as a median over sites, though 7 of those medians were under 0.1 eV. No formation energy or size of a shift was checked. The cell is neutral, so any charge on the defect comes from the electrodes, whose Fermi level sets it. Every value is for this cell's 10.5 × 10¹³ defects per cm², with no correction to a lone defect. Inside the oxide that density favours smaller charges, lowers a positive defect's levels and raises a negative one's. No value has vibrations or temperature. "], "members": [{"member": "B, 1.5 Å from the electrode's outer plane at interface 1", "note": "With a free spin HSE06 makes a false magnet of this electrode (0.30 μB on its average atom), so its values here have no spin.", "HSE06": -1.44, "LAK": -0.67, "r²SCAN": -1.1, "PBEsol": -1.12}, {"member": "C, 1.1 Å from the electrode's outer plane at interface 1", "note": "The defect's forces on r²SCAN's structure reach 0.6 eV/Å in HSE06, so a relaxation of its own would lower that energy. With a free spin HSE06 makes a false magnet of this electrode (0.30 μB on its average atom), so its values here have no spin.", "HSE06": 0.25, "LAK": 0.6, "r²SCAN": 0.31, "PBEsol": 0.27}, {"member": "Cl, 2.0 Å from the electrode's outer plane at interface 1", "note": "With a free spin HSE06 makes a false magnet of this electrode (0.30 μB on its average atom), so its values here have no spin.", "HSE06": -2.54, "LAK": -2.46, "r²SCAN": -2.59, "PBEsol": -2.52}, {"member": "F, 2.2 Å from the electrode's outer plane at interface 1", "note": "The barrier's shift is this form's, and not the defect's in general. In r²SCAN another form is 0.05 eV higher, and at this cell's density shifts it by +0.49 eV instead of +0.13. With a free spin HSE06 makes a false magnet of this electrode (0.30 μB on its average atom), so its values here have no spin.", "HSE06": -3.39, "LAK": -3.86, "r²SCAN": -3.71, "PBEsol": -3.39}, {"member": "H, 1.1 Å from the electrode's outer plane at interface 1", "note": "With a free spin HSE06 makes a false magnet of this electrode (0.30 μB on its average atom), so its values here have no spin.", "HSE06": -0.73, "LAK": -0.55, "r²SCAN": -0.66, "PBEsol": -0.81}, {"member": "N, 1.1 Å from the electrode's outer plane at interface 1", "note": "The defect's forces on r²SCAN's structure reach 0.7 eV/Å in HSE06, so a relaxation of its own would lower that energy. With a free spin HSE06 makes a false magnet of this electrode (0.30 μB on its average atom), so its values here have no spin.", "HSE06": -1.07, "LAK": -0.79, "r²SCAN": -1.03, "PBEsol": -1.23}, {"member": "O, 1.4 Å from the electrode's outer plane at interface 1", "note": "In r²SCAN the bonding also changed over 5 Å from the defect (O110–Al194), which is particular to this model, and the bands' shifts include that dipole. With a free spin HSE06 makes a false magnet of this electrode (0.30 μB on its average atom), so its values here have no spin.", "HSE06": -3.03, "LAK": -2.99, "r²SCAN": -3.12, "PBEsol": -2.96}], "agreement": {"margin": 0.05, "all methods": {"on_each_member's_sign": {"agree": 7, "disagree": 0}, "on_each_pair's_order": {"agree": 20, "disagree": 1}}, "LAK against HSE06": {"on_each_member's_sign": {"agree": 7, "disagree": 0}, "on_each_pair's_order": {"agree": 20, "disagree": 1}, "mean_difference": 0.176, "mean_absolute_difference_as_percent_of_the_mean_size": 17.4, "mean_absolute_difference_in_changes_between_members_as_percent_of_their_mean_size": 26.7}, "r²SCAN against HSE06": {"on_each_member's_sign": {"agree": 7, "disagree": 0}, "on_each_pair's_order": {"agree": 21, "disagree": 0}, "mean_difference": 0.00714, "mean_absolute_difference_as_percent_of_the_mean_size": 7.8, "mean_absolute_difference_in_changes_between_members_as_percent_of_their_mean_size": 14.2}, "PBEsol against HSE06": {"on_each_member's_sign": {"agree": 7, "disagree": 0}, "on_each_pair's_order": {"agree": 20, "disagree": 1}, "mean_difference": 0.0271, "mean_absolute_difference_as_percent_of_the_mean_size": 5.4, "mean_absolute_difference_in_changes_between_members_as_percent_of_their_mean_size": 10.4}}}, {"quantity": "the shift of the electron barrier at the nearer interface, in eV", "methods_and_checks": ["Plane-wave PAW DFT, with waves that fade out about a cutoff of 510 eV and end at 561, a shifted 2×2×1 k-mesh and 0.2 eV of Gaussian smearing, extrapolated to none. The meta-GGA r²SCAN relaxed all the atoms, and so did the screened hybrid HSE06 for a defect that was put over 3.5 Å into the oxide. The other values, with the meta-GGA LAK's and the GGA PBEsol's, are single points on r²SCAN's structures. Each functional's last run had a search for lower electronic states, and a free spin unless a note says otherwise. A hybrid gives the oxide the widest gap of these, and is the least suited to the metal. Against 10 measured barriers for electrons, in stacks with stoichiometric interfaces, HSE06 was 1.34 eV off on average (42% of their size), mostly too low. That failed our check, as it did no better between like cases than predicting no change. Against 8 measured barriers for electrons, in stacks with oxidised interfaces, HSE06 was 0.80 eV off on average (25% of their size), mostly too low. That failed our check, as it did no better between like cases than predicting no change. A defect's shift of the barrier had the measured sign in 9 of 9 cases in HSE06, as a median over sites, though 7 of those medians were under 0.1 eV. No formation energy or size of a shift was checked. The cell is neutral, so any charge on the defect comes from the electrodes, whose Fermi level sets it. Every value is for this cell's 10.5 × 10¹³ defects per cm², with no correction to a lone defect. Inside the oxide that density favours smaller charges, lowers a positive defect's levels and raises a negative one's. No value has vibrations or temperature. "], "members": [{"member": "B, 1.5 Å from the electrode's outer plane at interface 1", "note": "With a free spin HSE06 makes a false magnet of this electrode (0.30 μB on its average atom), so its values here have no spin.", "HSE06": 0.0, "LAK": 0.0, "r²SCAN": 0.01, "PBEsol": 0.02}, {"member": "C, 1.1 Å from the electrode's outer plane at interface 1", "note": "The defect's forces on r²SCAN's structure reach 0.6 eV/Å in HSE06, so a relaxation of its own would lower that energy. With a free spin HSE06 makes a false magnet of this electrode (0.30 μB on its average atom), so its values here have no spin.", "HSE06": 0.06, "LAK": 0.05, "r²SCAN": 0.05, "PBEsol": 0.04}, {"member": "Cl, 2.0 Å from the electrode's outer plane at interface 1", "note": "With a free spin HSE06 makes a false magnet of this electrode (0.30 μB on its average atom), so its values here have no spin.", "HSE06": 0.0, "LAK": 0.01, "r²SCAN": -0.01, "PBEsol": -0.03}, {"member": "F, 2.2 Å from the electrode's outer plane at interface 1", "note": "The barrier's shift is this form's, and not the defect's in general. In r²SCAN another form is 0.05 eV higher, and at this cell's density shifts it by +0.49 eV instead of +0.13. With a free spin HSE06 makes a false magnet of this electrode (0.30 μB on its average atom), so its values here have no spin.", "HSE06": 0.15, "LAK": 0.15, "r²SCAN": 0.13, "PBEsol": 0.1}, {"member": "H, 1.1 Å from the electrode's outer plane at interface 1", "note": "With a free spin HSE06 makes a false magnet of this electrode (0.30 μB on its average atom), so its values here have no spin.", "HSE06": 0.02, "LAK": 0.01, "r²SCAN": 0.0, "PBEsol": 0.0}, {"member": "N, 1.1 Å from the electrode's outer plane at interface 1", "note": "The defect's forces on r²SCAN's structure reach 0.7 eV/Å in HSE06, so a relaxation of its own would lower that energy. With a free spin HSE06 makes a false magnet of this electrode (0.30 μB on its average atom), so its values here have no spin.", "HSE06": -0.02, "LAK": -0.02, "r²SCAN": -0.02, "PBEsol": -0.03}, {"member": "O, 1.4 Å from the electrode's outer plane at interface 1", "note": "In r²SCAN the bonding also changed over 5 Å from the defect (O110–Al194), which is particular to this model, and the bands' shifts include that dipole. With a free spin HSE06 makes a false magnet of this electrode (0.30 μB on its average atom), so its values here have no spin.", "HSE06": -0.18, "LAK": -0.19, "r²SCAN": -0.19, "PBEsol": -0.18}], "agreement": {"margin": 0.02, "all methods": {"on_each_member's_sign": {"agree": 3, "disagree": 0, "too_close_to_tell": 4}, "on_each_pair's_order": {"agree": 14, "disagree": 0, "too_close_to_tell": 7}}, "LAK against HSE06": {"on_each_member's_sign": {"agree": 3, "disagree": 0, "too_close_to_tell": 4}, "on_each_pair's_order": {"agree": 16, "disagree": 0, "too_close_to_tell": 5}, "mean_difference": -0.00286, "mean_absolute_difference_as_percent_of_the_mean_size": 9.3, "mean_absolute_difference_in_changes_between_members_as_percent_of_their_mean_size": 7.7}, "r²SCAN against HSE06": {"on_each_member's_sign": {"agree": 3, "disagree": 0, "too_close_to_tell": 4}, "on_each_pair's_order": {"agree": 15, "disagree": 0, "too_close_to_tell": 6}, "mean_difference": -0.00857, "mean_absolute_difference_as_percent_of_the_mean_size": 18.6, "mean_absolute_difference_in_changes_between_members_as_percent_of_their_mean_size": 11.1}, "PBEsol against HSE06": {"on_each_member's_sign": {"agree": 3, "disagree": 0, "too_close_to_tell": 4}, "on_each_pair's_order": {"agree": 15, "disagree": 0, "too_close_to_tell": 6}, "mean_difference": -0.0157, "mean_absolute_difference_as_percent_of_the_mean_size": 34.9, "mean_absolute_difference_in_changes_between_members_as_percent_of_their_mean_size": 23.9}}}]}